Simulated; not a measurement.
{"formula": "AgHg2InTe4", "space_group": "I-42m", "property": "vacancy", "of": {"defect": "Te vacancy", "charge": 0}, "method": {"name": "r²SCAN+rVV10 supercell, relaxed in a fixed cell", "program": "dft", "known_error": "In 25 pure metals the vacancy's energy was 0.3 eV from the measured one on average and up to 1.1 eV off, and five vacancies other than O's in compounds with a gap were 0.2 to 1.1 eV too low; no alloy or metallic compound was checked, and of magnetic compounds only two oxides, whose O vacancies were 0.3 and 0.9 eV too high."}, "notes": ["It is in a supercell of 48 atoms that repeats every 12.1 Å.", "In the compound the chemical potential of Te is at most its element's, and wherever it is lower, the vacancy costs less by as much.", "Only the neutral defect was calculated, though in a crystal with a gap a charged one may cost less.", "The values leave out spin–orbit coupling.", "The remaining notes are on the crystal's structure and ground state.", "r²SCAN+rVV10 puts Cu's and Ag's filled d levels too high, so such a compound's gap is typically 0.6 to 1.1 eV too narrow, and can close."], "caution": "Some of these results are doubtful; see the notes after them.", "values": {"formation_energy_with_its_atom_put_in_its_element_eV": 1.74, "the_same_with_no_atom_moved_eV": 2.47, "element_as": "trigonal Te (space group P3_121)", "change_of_net_moment_muB": 0.0}, "structure": {"cell": {"a": 6.5, "c": 12.903}, "sites": [["Ag", "2a", 0, 0, 0], ["Hg", "4d", 0, 0.5, 0.25], ["In", "2b", 0, 0, 0.5], ["Te", "8i", 0.2475, 0.2475, 0.1223]], "relaxed_in": "r²SCAN+rVV10", "starting_structure": "a calculated one, made by putting other elements into a structure from the Materials Project or the Crystallography Open Database and relaxing it with the learned potential PET-OMat"}, "ground_state": {"method": "r²SCAN+rVV10", "program": "dft", "energy_above_hull_meV_per_atom": 1, "magnetic_order": "none"}, "notes_on_the_results": {"notes": ["In the unrelaxed cell, electrons or holes crowd the bands, for which our own rough estimate has taken 0.67 eV off. Without such corrections, relaxing gains 1.40 eV.", "Relaxing moves the nearest atoms: 1 Ag by 0.49 Å outwards; 1 In by 0.26 Å inwards; 2 Hg by between 1.47 Å inwards and 0.69 Å outwards. The only distance that shortens by 0.4 Å or more, to under 3.6 Å, is Hg–In, from 4.58 to 2.85 Å.", "The crystal's gap in r²SCAN+rVV10 is 0.05 eV, and the vacancy leaves no level deep in it, and no free electrons or holes. Its filled levels lie in the valence band or near it, so any electrons that it frees lie that low, which doesn't rule out a deep donor.", "A learned potential (PET-OMat) gave DFT its first guess. It also pushed the atoms around this vacancy to look for other minima, and the lowest that it reached in that way led DFT to the form that counts. Such a search can miss a still lower one. Also relaxed: the same site from its first guess, 0.29 eV higher (its largest move is In's 1.18 Å)."]}, "run_times": {"this_property": ["The learned potential PET-OMat, relaxations of a supercell with a vacancy (47 atoms, 1 defect position): 35 s on 16 vCPUs (Intel Xeon).", "r²SCAN+rVV10 relaxation in a fixed cell, 4 runs (12 k-points): from 82 s (48 atoms, 6 steps) to 2.5 min (47 atoms, 11 steps) on 16 vCPUs (AMD EPYC), summing to 7.8 min.", "r²SCAN+rVV10 single point, 8 runs (47 atoms): from 45 s (12 k-points) to 4.1 min (96 k-points) on 16 vCPUs (AMD EPYC), summing to 14 min.", "r²SCAN+rVV10 single point (8 atoms, 576 k-points): 63 s on 16 vCPUs (AMD EPYC).", "r²SCAN+rVV10 single point (8 atoms, 72 k-points): 19 s on 4 vCPUs (AMD EPYC).", "Together these used 6.4 vCPU-hours.", "Its runs, timed or not, include those on the perfect crystal, but not any shared ones behind its element's energy."]}}